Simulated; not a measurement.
{"formula": "MgZnSi2As4", "space_group": "I-4", "property": "refractive index and optical absorption", "method": {"name": "r²SCAN by independent particles, moved to HSE06's gap, without excitons, local fields, phonons or spin–orbit coupling", "program": "dft", "known_error": "In our tests on 54 crystals with direct gaps over 1.2 eV, it missed the refractive index measured below the gap by 3% on average, while Abbe numbers were about a quarter too high, and absorption near the edge was often only half the measured."}, "notes": ["The onsets share the error of HSE06's gap. In our tests on 150 semiconductors to which it gave 1 to 4 eV, HSE06 missed the measured gap by 0.3 eV on average, and was up to about 1 eV too narrow in ionic ones.", "The remaining notes are on the crystal's structure and ground state.", "The gap in r²SCAN is typically 20 to 30% too narrow, by our tests."], "caution": "Some of these results are doubtful; see the notes after them.", "structure": {"cell": {"a": 5.741, "c": 10.894}, "sites": [["Mg", "2a", 0, 0, 0], ["Zn", "2c", 0, 0.5, 0.25], ["Si", "2b", 0, 0, 0.5], ["Si", "2d", 0, 0.5, 0.75], ["As", "8g", 0.2253, 0.2425, 0.6283]], "relaxed_in": "r²SCAN", "starting_structure": "a calculated one from the Open Quantum Materials Database"}, "values": {"refractive_index_at_long_wavelengths": 3.09, "electronic_permittivity": 9.54, "refractive_index_at_589_nm": 3.61, "refractive_index_at_589_nm_by_polarisation": {"across c": 3.59, "along c": 3.65}, "birefringence_at_long_wavelengths": 0.022, "birefringence_at_589_nm": 0.061, "abbe_number": null, "onset_of_direct_absorption_at_1_per_μm_eV": 2.1, "onset_above_band_gap_eV": 0.28, "onset_of_direct_absorption_at_10_per_μm_eV": 2.71, "direct_absorption_at_589_nm_per_μm": 1.1, "efficiency_of_an_ideal_solar_cell_0.5_μm_thick_by_direct_absorption_percent": 18.6}, "ground_state": {"method": "r²SCAN", "program": "dft", "energy_above_hull_meV_per_atom": 14, "magnetic_order": "none"}, "notes_on_the_results": {"notes": ["Every transition is moved up by 0.32 eV, which makes the least direct gap 1.81 eV, as in HSE06. That is also its band gap.", "The transition across r²SCAN's least direct gap, at Γ, is forbidden or nearly so: its Kane energy 2|p|²/m is under 0.01 eV. The first transition at that point whose mean Kane energy is 1 eV or more lies 0.12 eV higher.", "Some polarisation reaches 1 per μm at 1.97 eV, and at 2.13 eV all of them do, a spread of 0.16 eV. By axis, it is first reached at 2.13 eV across c and 1.97 eV along c.", "Up to 9 eV, the mean ε₂, smoothed, has peaks of 16 at 4.4 eV and 16 at 5.1 eV.", "Light of 589 nm lies above the direct gap, so the index there is the real part of a complex one, which we haven't tested and which can change fast with the wavelength. The mean index rises by 0.4849 from 656 to 486 nm, for an Abbe number of 5.4, which doesn't count, since the crystal absorbs at or near those wavelengths.", "Sunlight (AM1.5G) offers 19.3 mA/cm² above the band gap of 1.81 eV, of which a film 500 nm thick on a mirror, with no reflection at its front, absorbs 13.4. With only the radiative loss of a perfect absorber with that gap, a film's efficiency would be 18.6%.", "Spin–orbit coupling, which is left out, narrows the band gap by 0.05 eV, and may move the onsets by as much."]}, "run_times": {"this_property": ["HSE06 single point with band energies (8 atoms, 75 k-points, bands at 4 k-points): 53 s on 16 vCPUs (AMD EPYC).", "r²SCAN single point with independent-particle optics, 2 runs (8 atoms, 5×5×5 k-mesh): 9 s (1 k-point for the optics, 13 empty bands) and 81 s (35 empty bands) on 4 vCPUs (AMD EPYC).", "Together these used 20 vCPU-minutes."]}}